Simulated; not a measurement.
{"formula": "ErRhGe", "space_group": "Pnma", "property": "relaxed structure and formation energy", "method": {"name": "r²SCAN", "program": "our DFT code", "known_error": "On compounds of trivalent lanthanides with 4f in the core in our tests, it missed measured volumes by 1.5% and five formation enthalpies by 0.1 eV per atom on average. Its competing phases and elements may have used one too. Put on one zero, their energies agreed within 0.13 meV per atom in nine of ten, but about one magnetic run in fifty ended in another state."}, "notes": ["A learned potential took the relaxation's first steps, and DFT finished it. No distortion of lower symmetry was looked for, except any that an order of spins or orbitals brings, so the crystal may be unstable against one.", "The hull is built from a list of measured and predicted phases of these elements, in the same method. Most of those were relaxed by a learned potential and then loosely by DFT, which in a few left the potential's cell as it was.", "The states at the Fermi level are averaged over about 0.1 eV.", "The formation energy is relative to hcp Er (taken without spin, though weak 5d moments would lower it by about 20 meV per atom), fcc Rh and diamond Ge.", "Er is calculated as trivalent, with its 4f electrons held in the core, so their moment and levels are left out. Its PAW file is pslibrary's, regenerated with an added f projector that was set by agreement with VASP.", "Holding 4f in the core leaves false steps in formation energy from one lanthanide to the next. The energy above the hull mostly cancels these steps. A frozen 4f shell overstates the lanthanides' contraction. In our r²SCAN tests against measured cells, insulators' volumes were typically 2% too large with Pr or Nd and 1 to 2% too small with Dy to Tm, against 0.5% too large with Y, La or Lu."], "values": {"formation_energy_eV_per_atom": -1.08, "energy_above_hull_meV_per_atom": 0, "band_gap_eV": 0.0, "states_at_fermi_level_per_eV_per_atom": 0.37, "unenhanced_sommerfeld_coefficient_mJ_per_K2_per_mol_of_atoms": 0.88, "density_g_per_cm3": 10.43, "volume_Å3_per_atom": 18.2, "magnetic_order_without_4f_moments": "none", "dimensions_of_bonding": 3, "is_polar": false, "nearest_neighbours_Å": {"Rh–Ge": 2.52, "Er–Rh": 2.96}, "neighbours": {"Er": "6 Rh at 2.96 to 3.31 Å, 5 Ge (2 at 2.97, 1 at 2.98 and 2 at 2.99 Å) and 4 Er (2 at 3.51 and 2 at 3.63 Å) [1 more Ge at 3.40 Å]", "Rh": "4 Ge (2 at 2.52, 1 at 2.53 and 1 at 2.61 Å), 6 Er at 2.96 to 3.31 Å and 2 Rh at 3.17 Å", "Ge": "4 Rh (2 at 2.52, 1 at 2.53 and 1 at 2.61 Å) and 5 Er (2 at 2.97, 1 at 2.98 and 2 at 2.99 Å) [1 more Er at 3.40 Å]"}, "shortest_distances_of_other_pairs_Å": {"Ge–Ge": 3.94}, "lowest_mixture_of_other_formulas": [{"formula": "Er3Rh2Ge3", "space_group": "Cmcm", "share_of_atoms": 0.381, "formation_energy_eV_per_atom": -1.049, "structure_is_from": "Alexandria"}, {"formula": "Er4Rh4Ge3", "space_group": "C2/c", "share_of_atoms": 0.349, "formation_energy_eV_per_atom": -1.056, "structure_is_by_analogy": true}, {"formula": "Er4Rh7Ge6", "space_group": "Im-3m", "share_of_atoms": 0.27, "formation_energy_eV_per_atom": -1.034, "structure_is_from": "the Materials Project"}], "energy_above_that_mixture_meV_per_atom": -32}, "structure": {"cell": {"a": 6.843, "b": 4.263, "c": 7.486}, "sites": [["Er", "4c", 0.0032, 0.25, 0.1966], ["Rh", "4c", 0.1552, 0.25, 0.5674], ["Ge", "4c", 0.2872, 0.25, 0.8946]], "relaxed_in": "r²SCAN", "before_relaxation": {"source": "a calculated one from the Materials Project", "space_group": "Pnma", "cell": {"a": 6.844, "b": 4.265, "c": 7.494}, "sites": [["Er", "4c", 0.0024, 0.25, 0.1959], ["Rh", "4c", 0.1549, 0.25, 0.566], ["Ge", "4c", 0.2878, 0.25, 0.8931]]}}, "measured": ["The measured magnetic order is antiferromagnetic, at 1.5 K, by neutron diffraction (quoted by Szytuła, “Magnetic phase transitions in the rare earth intermetallic compounds”). The calculation holds the 4f electrons of Er in the core, and so leaves out their moments.", "The measured Néel temperature is 9.7 K, from the magnetisation (quoted by Szytuła, “Magnetic phase transitions in the rare earth intermetallic compounds”). The calculation holds the 4f electrons of Er in the core, and so leaves out their moments.", "The measured Weiss temperature is −9.6 K, from a Curie–Weiss fit, on a polycrystal (Gupta et al., arXiv:1411.4432, 2014). The calculation holds the 4f electrons of Er in the core, and so leaves out their moments.", "The measured effective moment of the f ion is 9.7 μB, from a Curie–Weiss fit, on a polycrystal (Gupta et al., arXiv:1411.4432, 2014).", "A real order can be non-collinear, or repeat over a longer distance than any of the few arrangements that are calculated."], "notes_on_the_results": {"notes": ["Learned potentials relaxed some other structures of this formula and put them higher, and DFT didn't calculate them. The nearest is in space group P-62m, and is estimated to lie about 85 meV per atom higher.", "The relaxed crystal is itself among the listed phases, one from the Materials Project, and the Materials Project or the COD lists a sample in its space group.", "No lower state came from starting with parallel or opposed spins."]}, "run_times": {"relaxation_and_ground_state": ["The learned potential PET-OMat, first guess at the structure, which DFT may not use (12 atoms): 10 s on 4 vCPUs (AMD EPYC).", "Our DFT code, r²SCAN single point, 8 runs (12 atoms): from 11 s (144 k-points, light settings) to 36 s (400 k-points) on 4 vCPUs (AMD EPYC), summing to 3.1 min.", "Our DFT code, r²SCAN single point, 3 runs (spin-polarised, light settings): from 11 s (12 atoms, 144 k-points) to 24 s (24 atoms, 72 k-points) on 16 vCPUs (AMD EPYC), summing to 58 s.", "Our DFT code, r²SCAN relaxation (12 atoms, 168 k-points, 5 steps): 14 s on 16 vCPUs (AMD EPYC).", "Our DFT code, r²SCAN single point with band energies (12 atoms, 224 k-points, bands at 198 k-points): 17 s on 16 vCPUs (AMD EPYC).", "Together these used 37 vCPU-minutes."]}}